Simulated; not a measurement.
{"formula": "Mg30TiVO32", "space_group": "P4/mmm", "property": "Bader charges", "method": {"name": "r²SCAN+U (U = 1.4 eV on Ti and 1 eV on V), with Bader's analysis of the density", "program": "our DFT code", "known_error": "In our tests on over 100 crystals, our DFT code's and VASP's mean charges of an element differed by 0.01 e in the median, and by about 0.3 e at most, in perchlorates, where our DFT code's match a calculation with all the electrons."}, "notes": ["Sites are numbered by element in the order of the structure's list, and are given only where an element's atoms differ by 0.05 e or more.", "A Bader charge is not an oxidation state: in a salt it's usually smaller, and in an alloy it also counts how the atoms share the space.", "Our own script averages the atoms' charges, and gives any maximum of the density on a bond between two like atoms of a non-metal or metalloid to those atoms.", "The remaining notes are on the crystal's structure and ground state.", "In our tests on oxides, the gap in r²SCAN with a U missed measured ones by 0.5 eV on average, and was about as often too wide as too narrow.", "r²SCAN+U can choose the wrong magnetic order, or give one to a crystal that really has none."], "caution": "The crystal's structure or ground state is in some doubt; see the notes after the results.", "values": {"mean_charges_e": {"Mg": 1.74, "Ti": 1.51, "V": 1.45, "O": -1.73}, "charges_of_unlike_sites_e": {"O1": -1.74, "O2": -1.65, "O3": -1.74, "O4": -1.74, "O5": -1.74, "O6": -1.71, "O7": -1.7, "O8": -1.74}, "mean_basin_volumes_Å3": {"Mg": 4.5, "Ti": 9.5, "V": 9.3, "O": 14.0}}, "structure": {"cell": {"a": 8.44, "c": 8.436}, "sites": [["Mg", "1a", 0, 0, 0], ["Mg", "1b", 0, 0, 0.5], ["Mg", "2e", 0, 0.5, 0.5], ["Mg", "2f", 0, 0.5, 0], ["Mg", "4j", 0.2493, 0.2493, 0], ["Mg", "4k", 0.2494, 0.2494, 0.5], ["Mg", "8s", 0.2498, 0, 0.2499], ["Mg", "8t", 0.2479, 0.5, 0.2506], ["Ti", "1c", 0.5, 0.5, 0], ["V", "1d", 0.5, 0.5, 0.5], ["O", "2g", 0, 0, 0.2503], ["O", "2h", 0.5, 0.5, 0.2506], ["O", "4i", 0, 0.5, 0.2508], ["O", "4l", 0.2488, 0, 0], ["O", "4m", 0.2494, 0, 0.5], ["O", "4n", 0.2417, 0.5, 0], ["O", "4o", 0.2452, 0.5, 0.5], ["O", "8r", 0.2504, 0.2504, 0.2502]], "relaxed_in": "r²SCAN+U (U = 1.4 eV on Ti and 1 eV on V)", "starting_structure": "a calculated one from the Alexandria database"}, "ground_state": {"method": "r²SCAN+U", "program": "our DFT code", "energy_above_hull_meV_per_atom": 25, "magnetic_order": "ferrimagnetic", "kind_of_order_is_decided_in_this_method": false}, "notes_on_the_results": {"notes": ["The remaining notes are on the crystal's structure and ground state.", "The lowest calculated mixture of competing phases rests on the fitted energy of V, with which that metal's compounds are usually off by 0.1 eV for each of its atoms, and seldom by over 0.3. Alloys and other metal-rich compounds of V are left out in r²SCAN+U, and one of them might lower the mixture.", "The magnetic order is undecided, since the lowest states are too close to rank with confidence."]}, "run_times": {"this_property": ["Our DFT code, r²SCAN+U single point with Bader charges (64 atoms, 96 k-points, spin-polarised): 2.2 min on 16 vCPUs (Intel Xeon)."]}}